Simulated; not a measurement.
{"material": "amorphous Ta₀.₆Ti₀.₄O₁.₉₇N₀.₂₂ on 4H-SiC", "family": "amorphous insulators on GaN and silicon carbide", "design": {"channel": "4H-SiC", "host": "Ta", "guest": "Ti", "share": 0.4, "nitrogen": 0.1}, "what": "one cell of amorphous Ta₀.₆Ti₀.₄O₁.₉₇N₀.₂₂", "formula": "Ta19Ti13N7O63", "method": "Quenched from the melt with the learned potential PET-MAD, which also gave the vibrations, and relaxed with its cell in r²SCAN (our DFT code). The gap with vibrations is from one snapshot, so its difference from the gap at rest is noisy. A gap is at Γ. It passes over one filled level for every 20 anions, and up to as many empty ones that are spread over fewer than ten atoms. The optical permittivity is from r²SCAN in VASP.", "check_against_measurements": {"summary": "Barriers for holes were compared with 18 photoemission values from three groups, mostly of simple oxides on GaN. A change of insulator within one group's values was 0.63 eV off, against 1.03 eV for predicting no change, but among the metal oxides alone it was hardly better than predicting no change. Barriers for electrons failed the same check (1.6 eV off, no better than no change), and oxynitrides, the interface's own dipole and the other properties are unchecked.", "properties": {"barrier for holes": {"bar": "missed, with an error in a change of 0.63 eV, where 0.5 was allowed and predicting no change gives 1.03", "least_change_taken_as_resolved": "0.65 eV"}}, "failed": {"barrier for electrons": "an error in a change of 1.63 eV, against a bar of 0.50 and 1.60 for predicting no change"}}, "caveats": ["The hybrid's gaps of these glasses can miss those of real films by about 2 eV either way. Silica's is 9.9 eV against a measured 8.9 (Afanas'ev and Stesmans, 2000), and MgO's barriers on GaN are 2.3 eV for holes and 0.1 for electrons, against a measured 1.2 and 2.8 (Supardan and colleagues, 2019)."], "caution": "Some of these results are doubtful; see the notes after them.", "quench_ps": 13.8, "partly_crystallised": false, "density_g_cm3": 5.741, "optical_permittivity_zz": 4.392, "gap_ev": {"r2scan": 3.227, "hse06": 4.111, "dielectric_dependent_pbe0": 4.674, "dielectric_dependent_pbe0_with_vibrations": 4.328}, "cations": {"Ta": {"anions_around": 5.368, "median_bond_angstrom": 1.942}, "Ti": {"anions_around": 5.0, "median_bond_angstrom": 1.881}}, "largest_force_left_ev_angstrom": 0.049, "structure_from_learned_potential": {"lattice_angstrom": [[11.468, 0.0, 0.0], [0.0, 11.468, 0.0], [0.0, 0.0, 11.468]], "sites_fractional": [["O", 0.0009, 0.216, 0.032], ["Ta", 0.5313, 0.886, 0.9863], ["Ta", 0.3614, 0.2031, 0.3869], ["O", 0.9586, 0.9331, 0.4395], ["Ta", 0.5123, 0.9182, 0.4186], ["O", 0.8113, 0.396, 0.7291], ["O", 0.9056, 0.1528, 0.5942], ["Ta", 0.5568, 0.414, 0.0006], ["O", 0.1769, 0.5629, 0.5626], ["O", 0.6066, 0.3421, 0.8661], ["Ti", 0.423, 0.6906, 0.6519], ["O", 0.912, 0.6338, 0.6795], ["O", 0.5832, 0.696, 0.6721], ["O", 0.9241, 0.9129, 0.6758], ["O", 0.7273, 0.2567, 0.3959], ["Ta", 0.2793, 0.1441, 0.6915], ["O", 0.5264, 0.9066, 0.5864], ["N", 0.6916, 0.8756, 0.0326], ["Ti", 0.9992, 0.0281, 0.5896], ["O", 0.8367, 0.9105, 0.2328], ["O", 0.7607, 0.7994, 0.5485], ["Ta", 0.3319, 0.362, 0.1846], ["O", 0.0522, 0.4279, 0.7115], ["O", 0.9073, 0.281, 0.2106], ["N", 0.5096, 0.9689, 0.1366], ["O", 0.3125, 0.1319, 0.5291], ["O", 0.1162, 0.7803, 0.6742], ["O", 0.0191, 0.4777, 0.2509], ["O", 0.3997, 0.5044, 0.2092], ["O", 0.0018, 0.7793, 0.8948], ["Ti", 0.9183, 0.1123, 0.1139], ["Ti", 0.3551, 0.9619, 0.2052], ["Ti", 0.3405, 0.6382, 0.9215], ["N", 0.6476, 0.8834, 0.3315], ["O", 0.2475, 0.3083, 0.3215], ["O", 0.4812, 0.0707, 0.3798], ["O", 0.2423, 0.5317, 0.8317], ["Ti", 0.4835, 0.4668, 0.5267], ["O", 0.9035, 0.4622, 0.491], ["Ta", 0.8663, 0.8283, 0.9957], ["O", 0.2638, 0.6387, 0.3372], ["O", 0.3146, 0.0834, 0.086], ["O", 0.5547, 0.862, 0.8157], ["O", 0.3554, 0.9726, 0.7175], ["O", 0.3222, 0.7561, 0.5518], ["Ti", 0.9667, 0.7732, 0.735], ["Ta", 0.9168, 0.5483, 0.3524], ["O", 0.7955, 0.7907, 0.8242], ["O", 0.166, 0.858, 0.4039], ["Ti", 0.7641, 0.1568, 0.5208], ["Ta", 0.1437, 0.81, 0.0252], ["O", 0.6264, 0.3346, 0.1301], ["Ti", 0.9187, 0.4808, 0.6512], ["Ti", 0.6675, 0.3426, 0.7146], ["N", 0.4095, 0.8309, 0.3188], ["Ta", 0.1062, 0.0028, 0.3494], ["O", 0.4357, 0.3302, 0.4692], ["O", 0.004, 0.8156, 0.1048], ["Ti", 0.3806, 0.1551, 0.9731], ["O", 0.2378, 0.8739, 0.1439], ["O", 0.0243, 0.6639, 0.4157], ["N", 0.142, 0.0344, 0.6864], ["O", 0.415, 0.3104, 0.0314], ["O", 0.2531, 0.3094, 0.6692], ["Ti", 0.4294, 0.659, 0.3006], ["Ta", 0.0255, 0.3692, 0.1085], ["O", 0.0265, 0.0524, 0.216], ["O", 0.349, 0.7294, 0.7845], ["Ta", 0.5222, 0.0172, 0.7318], ["O", 0.2111, 0.6639, 0.0165], ["Ta", 0.2102, 0.4662, 0.6906], ["Ta", 0.7458, 0.2901, 0.238], ["O", 0.2761, 0.1687, 0.8609], ["Ta", 0.6825, 0.9702, 0.18], ["Ta", 0.6918, 0.8221, 0.6971], ["Ta", 0.1828, 0.7001, 0.4583], ["O", 0.2643, 0.0602, 0.309], ["O", 0.4864, 0.5992, 0.4366], ["O", 0.5722, 0.6671, 0.2231], ["O", 0.6862, 0.9918, 0.7086], ["Ta", 0.7182, 0.6095, 0.1775], ["O", 0.4392, 0.2448, 0.2433], ["N", 0.7767, 0.4766, 0.2598], ["Ti", 0.2136, 0.8945, 0.738], ["O", 0.7487, 0.0178, 0.4653], ["N", 0.7462, 0.1273, 0.1672], ["O", 0.8243, 0.6926, 0.0831], ["O", 0.613, 0.4442, 0.6073], ["Ta", 0.8101, 0.859, 0.3917], ["O", 0.8151, 0.6931, 0.3262], ["O", 0.1929, 0.3761, 0.0963], ["O", 0.6682, 0.2075, 0.6388], ["O", 0.3876, 0.5269, 0.6434], ["O", 0.4331, 0.7577, 0.003], ["O", 0.0898, 0.1073, 0.4651], ["O", 0.1972, 0.8985, 0.8959], ["O", 0.4451, 0.5253, 0.9474], ["O", 0.4944, 0.0468, 0.9065], ["O", 0.8956, 0.9913, 0.0058], ["O", 0.9626, 0.4604, 0.0063], ["O", 0.457, 0.1644, 0.7082], ["O", 0.6594, 0.537, 0.0393]]}, "structure_after_r2scan": {"lattice_angstrom": [[11.805, -0.153, -0.356], [-0.153, 11.187, -0.131], [-0.356, -0.131, 11.33]], "sites_fractional": [["O", 0.0009, 0.211, 0.0252], ["Ta", 0.5277, 0.8697, 0.9883], ["Ta", 0.3497, 0.2148, 0.3809], ["O", 0.9725, 0.9134, 0.4383], ["Ta", 0.5133, 0.9293, 0.4182], ["O", 0.8108, 0.3907, 0.7174], ["O", 0.9326, 0.1843, 0.6122], ["Ta", 0.5564, 0.4154, 0.9932], ["O", 0.188, 0.5565, 0.5538], ["O", 0.6109, 0.3385, 0.8634], ["Ti", 0.4229, 0.7133, 0.6855], ["O", 0.9009, 0.6344, 0.6662], ["O", 0.5765, 0.6821, 0.6588], ["O", 0.9318, 0.924, 0.6814], ["O", 0.7432, 0.2594, 0.3923], ["Ta", 0.2822, 0.137, 0.6808], ["O", 0.526, 0.9088, 0.5869], ["N", 0.6841, 0.8583, 0.0364], ["Ti", 0.9953, 0.0391, 0.5861], ["O", 0.8274, 0.8987, 0.2378], ["O", 0.7533, 0.8086, 0.5557], ["Ta", 0.3281, 0.3655, 0.168], ["O", 0.0545, 0.4386, 0.7069], ["O", 0.9036, 0.2839, 0.1929], ["N", 0.5115, 0.9643, 0.1345], ["O", 0.3221, 0.1249, 0.523], ["O", 0.107, 0.7711, 0.6801], ["O", 0.0192, 0.4781, 0.2435], ["O", 0.3902, 0.5163, 0.1869], ["O", 0.9931, 0.7766, 0.8952], ["Ti", 0.9149, 0.1161, 0.1111], ["Ti", 0.3607, 0.972, 0.2075], ["Ti", 0.3299, 0.6286, 0.9337], ["N", 0.6548, 0.9152, 0.3507], ["O", 0.2408, 0.3113, 0.301], ["O", 0.4591, 0.0699, 0.3557], ["O", 0.2419, 0.5124, 0.8409], ["Ti", 0.4725, 0.4817, 0.5447], ["O", 0.9139, 0.4525, 0.4835], ["Ta", 0.8624, 0.8211, 0.9957], ["O", 0.2707, 0.639, 0.3344], ["O", 0.3227, 0.0936, 0.0912], ["O", 0.529, 0.8338, 0.8072], ["O", 0.3533, 0.9665, 0.7181], ["O", 0.3216, 0.7592, 0.5721], ["Ti", 0.9629, 0.7761, 0.7315], ["Ta", 0.9266, 0.5471, 0.3507], ["O", 0.7888, 0.7812, 0.8238], ["O", 0.1798, 0.862, 0.4068], ["Ti", 0.7945, 0.1791, 0.5286], ["Ta", 0.138, 0.8122, 0.0239], ["O", 0.6243, 0.3319, 0.1274], ["Ti", 0.9183, 0.4779, 0.6461], ["Ti", 0.6691, 0.3325, 0.7121], ["N", 0.4179, 0.8301, 0.3162], ["Ta", 0.1069, 0.0011, 0.3486], ["O", 0.4043, 0.3473, 0.4839], ["O", 0.0058, 0.8226, 0.1041], ["Ti", 0.392, 0.1486, 0.9731], ["O", 0.2405, 0.8801, 0.143], ["O", 0.0376, 0.6637, 0.4102], ["N", 0.1471, 0.0288, 0.6751], ["O", 0.4167, 0.3107, 0.0289], ["O", 0.2432, 0.3017, 0.6634], ["Ti", 0.4335, 0.6571, 0.2939], ["Ta", 0.0249, 0.3729, 0.0967], ["O", 0.0147, 0.0482, 0.2172], ["O", 0.325, 0.7295, 0.806], ["Ta", 0.5167, 0.0148, 0.737], ["O", 0.202, 0.6636, 0.0186], ["Ta", 0.2105, 0.4627, 0.6878], ["Ta", 0.7496, 0.2915, 0.2316], ["O", 0.2914, 0.1615, 0.8553], ["Ta", 0.682, 0.9671, 0.1827], ["Ta", 0.6804, 0.8138, 0.6981], ["Ta", 0.1956, 0.6989, 0.4548], ["O", 0.2513, 0.0686, 0.3022], ["O", 0.4815, 0.5931, 0.4315], ["O", 0.5803, 0.6665, 0.2371], ["O", 0.6752, 0.9829, 0.7417], ["Ta", 0.7202, 0.6164, 0.1842], ["O", 0.4391, 0.2686, 0.2574], ["N", 0.782, 0.4775, 0.2541], ["Ti", 0.2111, 0.8873, 0.7398], ["O", 0.8111, 0.0311, 0.4844], ["N", 0.747, 0.1234, 0.1623], ["O", 0.8308, 0.6888, 0.0926], ["O", 0.6047, 0.4315, 0.6097], ["Ta", 0.8164, 0.8618, 0.401], ["O", 0.8203, 0.6911, 0.3421], ["O", 0.188, 0.3803, 0.08], ["O", 0.6814, 0.1938, 0.6302], ["O", 0.3869, 0.5421, 0.6637], ["O", 0.4318, 0.7418, 0.0214], ["O", 0.0837, 0.1127, 0.4613], ["O", 0.1865, 0.905, 0.896], ["O", 0.4473, 0.5217, 0.9348], ["O", 0.4966, 0.0353, 0.91], ["O", 0.8779, 0.9877, 0.0038], ["O", 0.9597, 0.4607, 0.9912], ["O", 0.4661, 0.1658, 0.7079], ["O", 0.6551, 0.5437, 0.0407]]}, "notes_on_the_results": {"known_limit": "Against 12 measured cases on GaN and SiC, ten of this method's conduction edges were within about 0.8 eV, as often high as low. MgO's was about 3 eV too low, and that of an oxide of Al and Ti 1.5 eV too high. So a change in the barrier for electrons between insulators was no better than predicting none. "}, "run_times": ["r²SCAN and HSE06 on the channel's crystal in our DFT code (8 atoms): 8 s on 16 vCPUs (Intel Xeon).", "melt, quench and vibrations of the glass with PET-MAD, 6 runs (102 atoms): 903 to 2,174 s each on 4 vCPUs (AMD EPYC, Intel Xeon).", "r²SCAN relaxation of the glass in our DFT code, 6 runs (102 atoms): 172 to 841 s each on 16 vCPUs (AMD EPYC, Intel Xeon).", "levels of the glass in our DFT code, once with HSE06 and twice with dielectric-dependent PBE0, 6 runs (102 atoms): 287 to 978 s each on 16 vCPUs (AMD EPYC, Intel Xeon).", "melt and quench of the insulator on the channel with PET-MAD, 10 runs (275 atoms): 921 to 2,234 s each on 16 vCPUs (AMD EPYC, Intel Xeon).", "r²SCAN relaxation of the stack in our DFT code, 10 runs (371 atoms): 203 to 427 s each on 16 vCPUs (AMD EPYC, Intel Xeon)."]}